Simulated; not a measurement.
{"formula": "LaSi", "space_group": "Pnma", "property": "Raman spectrum", "method": {"name": "harmonic modes at Γ, from force constants by displacements in r²SCAN", "program": "The DFT code, with our own scripts for the modes and their symmetries", "known_error": "In our tests on 8 metals, half of 23 measured Raman lines were met within 2.1%, but three were 13 to 15% off."}, "notes": ["Only a few kinds of bond are examined in naming a mode's motion, so it may also stretch others.", "The lines' areas aren't calculated.", "Scattering by magnons is left out.", "The k-points can move a metal's low modes far: in our tests a denser mesh raised one by half in one metal, and made a large imaginary one real in another."], "caution": "Some of these results are doubtful; see the notes after them.", "values": {"lines_allowed_by_symmetry": 12, "strongest_line_cm-1": null, "strongest_line_percent_of_area": null, "strongest_line_efficiency_1e-9_per_cm_per_sr": null, "total_efficiency_1e-9_per_cm_per_sr": null, "lines": [{"frequency_cm-1": 89, "symmetry": "B3g", "kinetic_energy_and_motion": "La 100%"}, {"frequency_cm-1": 91, "symmetry": "Ag", "kinetic_energy_and_motion": "La 99%"}, {"frequency_cm-1": 98, "symmetry": "B1g", "kinetic_energy_and_motion": "La 98%"}, {"frequency_cm-1": 111, "symmetry": "B2g", "kinetic_energy_and_motion": "La 99%"}, {"frequency_cm-1": 113, "symmetry": "Ag", "kinetic_energy_and_motion": "La 97%"}, {"frequency_cm-1": 120, "symmetry": "B2g", "kinetic_energy_and_motion": "La 100%"}, {"frequency_cm-1": 242, "symmetry": "Ag", "kinetic_energy_and_motion": "Si 96%"}, {"frequency_cm-1": 248, "symmetry": "B2g", "kinetic_energy_and_motion": "Si 99%"}, {"frequency_cm-1": 280, "symmetry": "B2g", "kinetic_energy_and_motion": "Si 99%; stretches Si–Si"}, {"frequency_cm-1": 287, "symmetry": "Ag", "kinetic_energy_and_motion": "Si 100%; stretches Si–Si"}, {"frequency_cm-1": 298, "symmetry": "B1g", "kinetic_energy_and_motion": "Si 98%; stretches Si–Si"}, {"frequency_cm-1": 303, "symmetry": "B3g", "kinetic_energy_and_motion": "Si 100%; stretches Si–Si"}], "optical_modes_by_where_symmetry_allows_them": {"Raman": "4Ag + 2B1g + 4B2g + 2B3g", "infrared": "3B1u + B2u + 3B3u", "neither Raman nor infrared": "2Au"}}, "structure": {"cell": {"a": 8.463, "b": 4.026, "c": 6.082}, "sites": [["La", "4c", 0.18, 0.25, 0.1142], ["Si", "4c", 0.0316, 0.25, 0.6138]], "relaxed_in": "r²SCAN", "starting_structure": "a measured one from the Crystallography Open Database"}, "ground_state": {"method": "r²SCAN", "program": "dft", "energy_above_hull_meV_per_atom": 0, "magnetic_order": "antiferromagnetic"}, "notes_on_the_results": {"notes": ["The run for the vibrations, on its own k-mesh and smearing, lost the crystal's weak moments. The largest, on La, went from 0.078 to 0.000 μB. So these frequencies aren't those of the crystal's own magnetic state, which may have others.", "In r²SCAN the crystal has no gap, so any laser would be in resonance.", "A separate calculation of its harmonic spectrum, by frozen waves, found no imaginary mode at its own wavevectors.", "The remaining notes are on the crystal's structure and ground state.", "DFT often gives a metal weak moments that the real one lacks, so this one's may not be real."]}, "run_times": {"this_property": ["r²SCAN finite-difference Γ-point phonons with their ground state (8 atoms, 420 k-points, spin-polarised): 7.8 min on 16 vCPUs (AMD EPYC)."]}}